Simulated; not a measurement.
{"formula": "CrRu6Al5", "space_group": "Cmmm", "property": "electric field gradients and quadrupole couplings", "method": {"name": "r²SCAN", "program": "dft", "known_error": "In our tests on 74 crystals, 83 quadrupole couplings of various elements lay typically 10% from the measured ones, and within 25% four times in five, though small ones can be far off."}, "notes": ["The gradients are for atoms at rest. Vzz is the tensor's principal value of largest size. A coupling is the size of eQVzz/h, for the isotope's tabulated quadrupole moment Q (Stone, IAEA, INDC(NDS)-0833, 2021). A site's number counts its element's sites in the structure's order.", "The remaining notes are on the crystal's structure and ground state.", "r²SCAN puts the magnetic metals Cr, Fe and Co too low in energy beside many of their compounds, so one that has been made can seem unstable, most of all where that element is among its competing phases."], "caution": "Some of these results are doubtful; see the notes after them.", "values": {"sites": {"Cr": {"Vzz_1e21_V_per_m2": -0.29, "asymmetry": 0.76, "isotope": "53Cr", "quadrupole_coupling_size_MHz": 1.06, "highest_NQR_line_MHz": 0.58}, "Ru1": {"Vzz_1e21_V_per_m2": -3.01, "asymmetry": 0.59, "isotope": "101Ru", "quadrupole_coupling_size_MHz": 33.5, "highest_NQR_line_MHz": 9.5}, "Ru2": {"Vzz_1e21_V_per_m2": 2.49, "asymmetry": 0.43, "isotope": "101Ru", "quadrupole_coupling_size_MHz": 27.7, "highest_NQR_line_MHz": 8.04}, "Al1": {"Vzz_1e21_V_per_m2": 0.37, "asymmetry": 0.58, "Vzz_axis": "along a", "isotope": "27Al", "quadrupole_coupling_size_MHz": 1.3, "highest_NQR_line_MHz": 0.368}, "Al2": {"Vzz_1e21_V_per_m2": 0.08, "asymmetry": 0.1, "Vzz_axis": "along b", "isotope": "27Al", "quadrupole_coupling_size_MHz": 0.281, "highest_NQR_line_MHz": 0.084}, "Al3": {"Vzz_1e21_V_per_m2": 0.15, "asymmetry": 0.72, "Vzz_axis": "along b", "isotope": "27Al", "quadrupole_coupling_size_MHz": 0.548, "highest_NQR_line_MHz": 0.152}}}, "structure": {"cell": {"a": 4.203, "b": 12.605, "c": 5.954}, "sites": [["Cr", "2a", 0, 0, 0], ["Ru", "4l", 0, 0.5, 0.2453], ["Ru", "8n", 0, 0.1642, 0.2486], ["Al", "2d", 0, 0, 0.5], ["Al", "4i", 0, 0.3322, 0], ["Al", "4j", 0, 0.334, 0.5]], "relaxed_in": "r²SCAN", "starting_structure": "a calculated one from the Alexandria database"}, "ground_state": {"method": "r²SCAN", "program": "dft", "energy_above_hull_meV_per_atom": 2, "magnetic_order": "none"}, "notes_on_the_results": {"notes": ["By Löwdin's projections, Al1's p orbital along the axis of Vzz holds 0.72 electrons, and the two across it 0.75 each on average; Al2's p orbital along the axis of Vzz holds 0.73 electrons, and the two across it 0.73 each on average; Al3's p orbital along the axis of Vzz holds 0.73 electrons, and the two across it 0.72 each on average. These counts move charge from anions to cations, so they compare only between sites with like neighbours, and to about 0.03 electron. In our tests an imbalance of under 0.2 electron followed the gradient poorly.", "At Cr, Ru1 and Ru2, a coarser mesh of k-points may change the gradient by up to a quarter, or by 0.04 × 10²¹ V/m² where it is small."]}, "run_times": {"this_property": ["r²SCAN single point with electric field gradients (12 atoms, 1,200 k-points): 17 s on 16 vCPUs (AMD EPYC).", "r²SCAN single point with electric field gradients (12 atoms, 540 k-points): 22 s on 4 vCPUs (AMD EPYC).", "r²SCAN single point (12 atoms, 540 k-points): 33 s on 4 vCPUs (AMD EPYC).", "Together these used 8.2 vCPU-minutes."]}}